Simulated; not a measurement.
{"formula": "ZrTiCo", "space_group": "P4/nmm", "property": "relaxed structure and formation energy", "method": {"name": "r²SCAN", "program": "dft", "known_error": "On alloys and other crystals with few anions or none in our tests, it missed measured formation enthalpies by 0.05 eV per atom and volumes by 1.5% on average. Its competing phases and elements may have used any of our builds. Put on one zero, their energies agreed within 0.13 meV per atom in nine of ten, but about one magnetic run in fifty ended in another state."}, "notes": ["A learned potential took the relaxation's first steps, and DFT finished it. No distortion of lower symmetry was looked for, except any that an order of spins or orbitals brings, so the crystal may be unstable against one.", "The hull is built from a list of measured and predicted phases of these elements, in the same method. Most of those were relaxed by a learned potential and then loosely by DFT, which in a few left the potential's cell as it was.", "In our tests the cohesive energies of 22 transition metals missed by 0.4 eV per atom on average, and a compound carries its elements' errors in proportion.", "The states at the Fermi level are averaged over about 0.1 eV.", "The formation energy is relative to ω-Zr (lower in r²SCAN than its usual form), ω-Ti (lower in r²SCAN than its usual form) and ferromagnetic fcc Co (lower in r²SCAN than its usual form).", "r²SCAN puts the magnetic metals Cr, Fe and Co too low in energy beside many of their compounds, so one that has been made can seem unstable, most of all where that element is among its competing phases. In our tests, the formation energies of CoSb, Co₂P, Zr₂Co, HfCo₂, FeGe, FeSi and Cr₃Si lay about 0.1 to 0.2 eV per atom above measured ones, but those of Pt's alloys with Cr or Fe (CrPt₃, FePt, FePt₃ and Fe₃Pt) lay about as far below."], "values": {"formation_energy_eV_per_atom": -0.2, "energy_above_hull_meV_per_atom": 72, "cohesive_energy_eV_per_atom": 5.23, "band_gap_eV": 0.0, "states_at_fermi_level_per_eV_per_atom": 0.85, "unenhanced_sommerfeld_coefficient_mJ_per_K2_per_mol_of_atoms": 2.01, "density_g_per_cm3": 6.52, "volume_Å3_per_atom": 16.82, "magnetic_order": "none", "dimensions_of_bonding": 3, "is_polar": false, "nearest_neighbours_Å": {"Zr–Co": 2.4, "Ti–Co": 2.44}, "neighbours": {"Zr": "5 Co (1 at 2.40 and 4 at 3.06 Å), 4 Ti at 3.04 Å and 4 Zr at 3.27 Å", "Ti": "4 Co at 2.44 Å, 4 Ti at 2.91 Å and 4 Zr at 3.04 Å [distorted cuboctahedron]", "Co": "5 Zr (1 at 2.40 and 4 at 3.06 Å) and 4 Ti at 2.44 Å"}, "shortest_distances_of_other_pairs_Å": {"Co–Co": 3.91}, "lowest_mixture_of_other_formulas": [{"formula": "TiCo", "space_group": "Pm-3m", "share_of_atoms": 0.667, "formation_energy_eV_per_atom": -0.408, "structure_is_from": "the Materials Project"}, {"formula": "Zr", "share_of_atoms": 0.333}], "energy_above_that_mixture_meV_per_atom": 72}, "structure": {"origin_choice": 2, "cell": {"a": 4.122, "c": 5.938}, "sites": [["Zr", "2c", 0.25, 0.25, 0.3761], ["Ti", "2a", 0.75, 0.25, 0], ["Co", "2c", 0.25, 0.25, 0.7804]], "relaxed_in": "r²SCAN", "before_relaxation": {"source": "a calculated one from the Alexandria database", "space_group": "P4/nmm", "origin_choice": 2, "cell": {"a": 4.119, "c": 6.034}, "sites": [["Zr", "2c", 0.25, 0.25, 0.3748], ["Ti", "2a", 0.75, 0.25, 0], ["Co", "2c", 0.25, 0.25, 0.7799]]}}, "notes_on_the_results": {"notes": ["Another structure of this formula, one from Alexandria in space group Imma, lies 9 meV per atom below the crystal. That structure has a formation energy of −0.209 eV per atom and 16.1 Å³ per atom, and is listed with 6 atoms in its primitive cell. On its own mesh of k-points, that structure's gap is zero in r²SCAN.", "No lower state came from starting with parallel or opposed spins."]}, "run_times": {"relaxation_and_ground_state": ["The learned potential PET-OMat, first guess at the structure, which DFT may not use (6 atoms): 10 s on 4 vCPUs (AMD EPYC).", "r²SCAN single point, 11 runs: from 7 s (6 atoms, 288 k-points, light settings) to 27 s (12 atoms, 144 k-points, spin-polarised, light settings) on 4 vCPUs (AMD EPYC), summing to 3.0 min.", "r²SCAN relaxation (6 atoms, 384 k-points, 6 steps): 16 s on 4 vCPUs (AMD EPYC).", "r²SCAN relaxation (6 atoms, 864 k-points, 4 steps): 9 s on 16 vCPUs (AMD EPYC).", "r²SCAN single point with band energies (6 atoms, 490 k-points, bands at 207 k-points): 16 s on 4 vCPUs (AMD EPYC).", "Together these used 17 vCPU-minutes."]}}